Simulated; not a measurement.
{"material": "bilayer YI₃", "family": "bilayers of layered halides, oxides and other crystals", "design": {"layer": "YI3"}, "joint": "bilayer YI₃", "method": "Two layers in vacuum, at 0 K, with their atoms and lattice relaxed in r²SCAN+rVV10 (PAW, 500 eV, and 700 eV for the lattice). They are also pressed up to 1.2 Å closer and relaxed again, and the lower minimum is kept. Stiffnesses are those between the layers' centres of mass, with each plane of atoms free to move as a whole, and that for shear is the mean of two directions. The parted layers keep the joint's lattice. Where a crystal has two unlike gaps that alternate, only one is calculated. Band gaps are found on a k-mesh, where any spin–orbit shift is r²SCAN's, and any shift to HSE06 is interpolated from a mesh that may be coarser. Energies and forces have no spin–orbit coupling or dipole correction. No other stacking, magnetic order or charge-density wave is sought.", "check_against_measurements": {"summary": "The gap was compared with those of 43 bulk crystals (Crystallography Open Database), 36 of them with halogens outermost. On the 40 that gave a value it was 0.02 Å too wide on average, and 0.11 Å off in a change between two of them, against 1.0 Å for predicting none. Only three had gaps under 2 Å, which came out about 0.16 Å too narrow, and without them the error is 0.09 Å against 0.46. All but one had at most 8 atoms in a layer's cell, as only half of the list does. The comparison leaves out hydroxides, which are unchecked, and five layers with pnictogens outermost that had been compared earlier, one of which was 1.1 Å wider than its bulk crystal. The stiffnesses were compared with 13 crystals' each, nearly all from a bulk crystal's elastic constants or vibrations, which needn't be a bilayer's. A change in the shear stiffness was off by a factor of 2.3, against 2.7 for predicting none, and one in the normal stiffness by a factor of 2.6, which is no better than predicting none. Without that same pnictogen the factors are 1.5 and 1.9. The work of separation is unchecked.", "properties": {"gap between the layers": {"bar": "met", "least_change_taken_as_resolved": "0.35 Å"}}, "failed": {"normal stiffness": "an error in a change of 0.96 in the logarithm, against a bar of 0.25 and 0.88 for predicting no change"}}, "start": "The layers began as they lie in a measured crystal, of space group 148 (the Crystallography Open Database's entry 2206574; Jongen and Meyer, Acta Crystallographica E, 2005). Their gap began at 3.47 Å. Once relaxed, they were pressed 1.2 Å closer and relaxed again, which led to the same energy, within 0.002 J/m².", "spins": "The calculation has no spin polarisation, since parallel spins didn't lower the energy of one layer, as it began, by over 5 meV a cell.", "k_mesh": [9, 9], "values": {"normal_stiffness_GPa_per_nm": 31.8, "breathing_mode_per_cm": 23.6, "breathing_mode_share_of_rigid_motion": 1.0, "shear_stiffness_GPa_per_nm": 8.9, "shear_modes_per_cm": [12.5, 12.5], "gap_between_outermost_nuclei_angstrom": 3.448, "nearest_atoms": "I–I", "nearest_distance_angstrom": 4.24, "work_of_separation_J_per_m2": 0.173, "rigid_pull_angstrom_and_J_per_m2": [[-0.363, 0.032], [-0.183, 0.0068], [-0.003, 0.0], [0.177, 0.0045], [0.357, 0.0153], [0.537, 0.0291], [0.717, 0.0439], [0.897, 0.0584], [1.077, 0.0719]], "one_layer_as_it_lies_in_the_joint": {"method": "HSE06 plus r²SCAN's spin–orbit shift", "band_gap_eV": 3.57}, "bilayer": {"method": "HSE06 plus r²SCAN's spin–orbit shift", "band_gap_eV": 3.53}}, "structure_before_relaxing": {"lattice_angstrom": [[7.486, 0.0, 0.0], [-3.743, 6.4831, 0.0], [0.0, 0.0, 25.92]], "symbols": ["Y", "I", "I", "Y", "I", "I", "I", "I", "Y", "I", "I", "Y", "I", "I", "I", "I"], "positions_angstrom": [[0.0, 0.0, 9.472], [4.906, 4.329, 11.223], [2.459, 0.077, 7.737], [3.743, 2.161, 9.488], [6.19, 2.091, 7.737], [1.284, 2.084, 11.223], [5.039, 0.07, 11.223], [2.58, 4.315, 7.737], [3.743, 2.161, 16.432], [4.906, 0.007, 18.183], [-1.284, 2.238, 14.697], [0.0, 4.322, 16.448], [2.447, 4.252, 14.697], [5.027, 4.245, 18.183], [1.296, 2.231, 18.183], [-1.163, 6.476, 14.697]], "layer": [0, 0, 0, 0, 0, 0, 0, 0, 1, 1, 1, 1, 1, 1, 1, 1]}, "structure": {"lattice_angstrom": [[7.5076, 0.0, 0.0], [-3.7538, 6.5018, 0.0], [0.0, 0.0, 25.92]], "symbols": ["Y", "I", "I", "Y", "I", "I", "I", "I", "Y", "I", "I", "Y", "I", "I", "I", "I"], "positions_angstrom": [[0.0, 0.0, 9.48], [4.932, 4.338, 11.238], [2.464, 0.072, 7.726], [3.754, 2.167, 9.488], [6.213, 2.098, 7.726], [1.285, 2.102, 11.238], [5.045, 0.061, 11.238], [2.584, 4.332, 7.726], [3.754, 2.167, 16.435], [4.923, 0.003, 18.197], [-1.285, 2.232, 14.685], [0.0, 4.335, 16.443], [2.463, 4.273, 14.685], [5.044, 4.263, 18.197], [1.294, 2.237, 18.197], [-1.178, 6.498, 14.685]], "layer": [0, 0, 0, 0, 0, 0, 0, 0, 1, 1, 1, 1, 1, 1, 1, 1]}, "run_times": ["r²SCAN+rVV10 single points, 2 runs (8 atoms): 13 to 41 s each on 16 vCPUs (AMD EPYC).", "r²SCAN+rVV10 relaxation of the lattice in the DFT code, 2 runs (16 atoms): 113 to 287 s each on 16 vCPUs (AMD EPYC).", "r²SCAN+rVV10 relaxation, 3 runs (8 to 16 atoms): 36 to 38 s each on 16 vCPUs (AMD EPYC, Intel Xeon).", "r²SCAN+rVV10 single points, 7 runs (16 atoms): 23 to 471 s each on 16 vCPUs (AMD EPYC, Intel Xeon).", "r²SCAN+rVV10 band edges, 4 runs (8 to 16 atoms): 8 to 15 s each on 16 vCPUs (AMD EPYC).", "r²SCAN spin–orbit band edges (8 atoms): 78 s on 16 vCPUs (AMD EPYC).", "HSE06 band edges, 2 runs (8 to 16 atoms): 61 to 302 s each on 16 vCPUs (AMD EPYC, Intel Xeon).", "r²SCAN spin–orbit band edges (16 atoms): 67 s on 60 vCPUs (AMD EPYC)."]}